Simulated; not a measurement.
{"formula": "BiCuOSe", "space_group": "P4/nmm", "property": "point defect", "of": {"defect": "Bi on Cu's site"}, "method": {"name": "HSE06 supercell at one k-point, with the atoms held where r²SCAN left them after a search in PBEsol, and corrected for its size", "program": "VASP 6.6.1, with our DFT code for the band gap and the permittivities, and pydefect 0.10.1 for the correction"}, "notes": ["Charges from +4 to +2 were calculated, in a supercell of 64 atoms whose images lie 11.1 Å apart. There, at one mean-value k-point, away from Γ, VASP relaxed ten defect structures with PBEsol, and then, with r²SCAN, the best at each charge that the defect held. A relaxation stops, often at its first step in the second functional, once it is predicted to gain under 4 meV more in the first or 8 meV in the second, and that gain is counted. One that runs out of steps may have up to 50 meV left. The size correction (after Kumagai and Oba) uses a static permittivity of 40 to 136 by axis.", "Only the nearest neighbours are listed, so longer bonds may be left out.", "A shallow level's depth isn't the hybrid's own, since the model takes its mass and permittivity from the study in r²SCAN.", "The remaining notes are on the crystal's structure and ground state.", "The ground state's two gaps alone don't show whether spin–orbit coupling has inverted the bands.", "r²SCAN puts Cu's and Ag's filled d levels too high, so such a compound's gap is typically 0.6 to 1.1 eV too narrow, and can close.", "With spin–orbit coupling a gap in r²SCAN is usually too narrow, unless the bands are inverted, so it needn't be nearer the real one than the gap without."], "caution": "Some of these results are doubtful; see the notes after them.", "structure": {"origin_choice": 2, "cell": {"a": 3.916, "c": 9.035}, "sites": [["Bi", "2c", 0.25, 0.25, 0.3612], ["Cu", "2a", 0.75, 0.25, 0], ["O", "2b", 0.75, 0.25, 0.5], ["Se", "2c", 0.25, 0.25, 0.8276]], "relaxed_in": "r²SCAN", "starting_structure": "a calculated one from the Materials Project"}, "values": {"host_band_gap_eV": 1.13, "stable_charges": [2, 1, 0], "further_charges_may_be_stable": true, "transition_levels": [{"charges": "+2/+1", "above_valence_band_eV": 1.13, "below_conduction_band_eV": 0.0, "kind": "shallow donor"}, {"charges": "+1/0", "above_valence_band_eV": 1.13, "below_conduction_band_eV": 0.0, "kind": "shallow donor"}]}, "ground_state": {"method": "r²SCAN", "program": "our DFT code", "energy_above_hull_meV_per_atom": 0, "magnetic_order": "none"}, "notes_on_the_results": {"notes": ["VASP then ran HSE06 on one of the defect's structures and on the perfect cell, with the atoms held. Those are the states that were stable in r²SCAN or might become so, and the hybrid hasn't tested any other charge. The valence-band top is the perfect cell's highest level, moved by r²SCAN's step from its k-point to the true top, and the gap of 1.1 eV is HSE06's by our DFT code. These values leave out spin–orbit coupling, which narrows the ground state's gap by 0.35 eV.", "As the Fermi level rises through the gap, the defect's charge goes from +2 to +1, then 0. (+2/+1) is shallow: no supercell had that charge, and a hydrogen-like model with a calculated band mass of 0.3 free-electron masses binds it by under 0.01 eV. (+1/0) is shallow: no supercell had that charge, and a hydrogen-like model with a calculated band mass of 0.3 free-electron masses binds it by under 0.01 eV. No negative state was found to be stable in the gap.", "Counting from the valence-band top, the study from r²SCAN's energies, in the same gap, has (+2/+1) shallow, under 0.01 eV from the conduction-band bottom by a hydrogen-like model; (+1/0) shallow, under 0.01 eV from the conduction-band bottom by a hydrogen-like model.", "At a charge of +2, it has 4 Se at 2.76 Å and 4 Cu at 2.95 Å, where Cu had 4 Se at 2.50 Å and 4 Cu at 2.77 Å.", "No run was made at a charge of +1 and 0, so a deeper state there isn't ruled out. No run was made at a negative charge, since the search stops where PBEsol shows no level of the defect's own for more electrons, so such a state isn't ruled out."], "on_the_method": {"known_error": "This sort of defect wasn't checked systematically, but donors' levels deeper than 0.1 eV were 0.3 eV from measured ones on average, and anion vacancies' 0.5 eV."}}, "run_times": {"this_property": ["Our DFT code, r²SCAN single point (8 atoms, 64 k-points): 7 s on 4 vCPUs (Intel Xeon).", "Our DFT code, r²SCAN single point (8 atoms, 256 k-points): 6 s on 4 vCPUs (Intel Xeon).", "Our DFT code, HSE06 single point with band energies (8 atoms, 147 k-points, bands at 6 k-points): 1.7 min on 16 vCPUs (Intel Xeon).", "Our DFT code, r²SCAN single point with band energies (8 atoms, 128 k-points, bands at 4 k-points): 8 s on 4 vCPUs (Intel Xeon).", "Our DFT code, r²SCAN DFPT Γ-point phonons, permittivity and Born charges with their ground state (8 atoms, 256 k-points, 1,014-point k-mesh for the density and further k-points of its own for the field's response): 2.1 min on 4 vCPUs (AMD EPYC 9R45).", "Our DFT code, r²SCAN DFPT Γ-point phonons with their ground state (8 atoms, 1,152 k-points): 6 s on one H100 GPU.", "pydefect, finite-size charge corrections, 12 runs: 1 to 3 s each on 4 vCPUs (AMD EPYC), summing to 32 s.", "Its runs, timed or not, include those on the perfect crystal, and the semilocal search for the defect's structures."]}}